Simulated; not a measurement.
{"formula": "CoPtCrO6", "space_group": "C2/c", "property": "plasma frequency and Fermi velocity", "method": {"name": "r²SCAN+U (U = 2.3 eV on Co and 1 eV on Cr)", "program": "The DFT code and BoltzTraP2 26.3.1", "known_error": "In our tests on 28 metals, its plasma frequencies missed the measured ones by 13% in the median and were mostly too high, most of all in the magnets Fe and FeSn, at 1.7 and 2.6 times the measured."}, "notes": ["BoltzTraP2 interpolated the bands from 2289 irreducible k-points. The sums over the Fermi surface are at 300 K, without spin–orbit coupling. The plasma frequency is Drude's, unscreened. All electrons are taken to have one mean free path λ, which isn't calculated. Correlations that make electrons heavier are left out.", "These figures depend on the U, and this method can leave a real Mott insulator metallic.", "These are the figures of the magnetic order that is given, and can change much with that order.", "The remaining notes are on the crystal's structure and ground state.", "The crystal's structure is within 0.1 Å of space group P-31c.", "r²SCAN+U can choose the wrong magnetic order, or give one to a crystal that really has none.", "With a U, an order of the d orbitals can distort a crystal far more than it really does."], "caution": "Some of these results are doubtful; see the notes after them.", "structure": {"cell": {"a": 4.972, "b": 8.553, "c": 8.561, "beta": 90.25}, "sites": [["Co", "4a", 0, 0, 0], ["Pt", "4e", 0, 0.332, 0.25], ["Cr", "4e", 0, 0.6683, 0.25], ["O", "8f", 0.156, 0.4945, 0.629], ["O", "8f", 0.1633, 0.1737, 0.6271], ["O", "8f", 0.1799, 0.1676, 0.1262]], "relaxed_in": "r²SCAN+U (U = 2.3 eV on Co and 1 eV on Cr)", "starting_structure": "a calculated one from the Alexandria database"}, "values": {"plasma_frequency_eV": 1.23, "rms_fermi_velocity_1e5_m_per_s": 1.69, "resistivity_times_mean_free_path_1e-16_ohm_m2": 58.1, "lowest_plasma_frequency_eV": 0.92, "highest_plasma_frequency_eV": 1.55, "resistivity_times_mean_free_path_along_best_axis_1e-16_ohm_m2": 37.7, "resistivity_times_mean_free_path_along_worst_axis_1e-16_ohm_m2": 99.0, "spin_polarisation_of_current_percent": -100}, "ground_state": {"method": "r²SCAN+U", "program": "dft", "energy_above_hull_meV_per_atom": 148, "magnetic_order": "ferrimagnetic", "kind_of_order_is_decided_in_this_method": false}, "notes_on_the_results": {"notes": ["The plasma frequency is 1.55 eV at 6° from the normal to the ab plane, 1.14 along b and 0.92 at 6° from a, with a root mean square of 1.23.", "The resistivity times λ is 37.7 × 10⁻¹⁶ Ω m² at 4° from the normal to the ab plane, 66.6 along b and 99.0 at 4° from a, with a harmonic mean of 58.1.", "The mean plasma frequency is 0.00 eV for the majority spin and 1.23 eV for the minority spin, which add in squares. In these sums the two spins have 0.00 and 0.20 states per eV and atom. With one relaxation time, the current's spin polarisation is 100%, in favour of the minority spin.", "In this method it has few carriers, whose number rests on a slight overlap of the bands, so these figures are only rough.", "The remaining notes are on the crystal's structure and ground state.", "The crystal's relaxation began in space group P-31c with 18 atoms in the primitive cell, and didn't keep that symmetry.", "The magnetic order is undecided, since the states that were compared may fill their orbitals differently.", "The crystal comes out as a metal with its U, which suits insulators: a U favours moments, and an order of charges or orbitals that would open a gap can be missed."]}, "run_times": {"this_property": ["r²SCAN+U single point with band energies, 12 runs (18 atoms, 600 k-points, spin-polarised): from 35 s (bands at 458 k-points) to 2.3 min (bands at 320 k-points) on 16 vCPUs, summing to 16 min.", "BoltzTraP2, band interpolation and Boltzmann transport, 4 runs (18 atoms, 11 bands): from 4 s (114 irreducible k-points) to 25 s (2,289 irreducible k-points) on 4 vCPUs (AMD EPYC), summing to 41 s.", "Together these used 4.3 vCPU-hours."]}}